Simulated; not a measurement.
{"material": "amorphous SiO₂/largely crystalline HfO₂ with an oxide layer of Te, at 10.9×10¹⁴ cations/cm²", "family": "thinner and thicker dipole layers between amorphous silica and largely crystalline hafnia", "design": {"dopant": "Te", "codopant": null, "share": 50, "cations": 12}, "added_cations_1e14_per_cm2": {"Te": 10.88}, "method": "Learned potentials made this structure. NEP89 quenched the two films, and PET-MAD relaxed them, and then, with every mass set to 25 u, melted the middle of the stack at 5000 K, held it at 3200 K for 4.5 ps, cooled it to 1400 K in 9 ps and then to 100 K, and relaxed it. r²SCAN at 500 eV (PAW, Γ point, dipole correction) then relaxed it for up to 12 steps, towards 0.12 eV/Å. Atoms tagged 0 stayed where the potentials put them, and those tagged 2 moved as one body. The undoped stacks' and crystalline oxides' values were calculated beforehand in the DFT code, with the same PAW files. A threshold shift is the vacuum step of a blank, which is the same stack with a layer of HfO₂, less this stack's. The blank's layer has as many cations as this one. What HSE06 adds to the blank is taken from a blank with eight. No cell was tested for whether bonds still join the silica to the hafnia.", "check_against_measurements": "At this dose the method failed its check. With La, Al and Y, mean shifts from the blank were 0.37 V off, where predicting no shift gives 0.29, though the three came out in the measured order. From the stack with no layer, which wasn't the check's zero, they were 0.20 V off. The measured values were interpolated or scaled from other doses, and the other elements and quantities are unchecked at this one. No measured shift was compared for Te.", "limits": "There is no silicon channel, gate metal or fixed charge, and the layer was put at the interface by hand. The potentials have no explicit long-range electrostatics. PET-MAD's energies favour large dipoles more than r²SCAN's do, so it probably exaggerates differences between layers. The slab's free faces can set its gap. The melt's height is fixed by an assumed volume for each oxide, which the added thickness mostly repeats.", "note": "This is one small glass. Its step scatters from glass to glass by 0.6 to 1.2 V, depending on the layer, so only the mean of many is a prediction. A state's shares are as the DFT code divides it among the atoms, and another division would give other shares.", "zero_of_the_shifts": "The blank only adds HfO₂ to HfO₂, which should shift nothing, yet its vacuum step lies 0.41 ± 0.05 V from that of the stack with no layer, for an unknown cause. So the zero of these shifts is unsure by about that much, and those from the blank were mostly more negative than the measured ones.", "threshold_shift_of_all_cells_V": {"mean": -0.941, "standard_error": 0.08, "cells": 128, "mean_from_the_stack_with_no_layer": -0.531}, "r2SCAN": {"vacuum_step_hafnia_less_silica_eV": -0.29, "slab_gap_eV": 2.842, "highest_filled_state_shares": {"O": 0.94, "Si": 0.0, "Hf": 0.05, "Te": 0.01}, "lowest_empty_state_shares": {"O": 0.45, "Si": 0.0, "Hf": 0.07, "Te": 0.47}, "threshold_shift_V": -0.722, "largest_force_left_eV_per_angstrom": 0.12, "dopants": {"Te": {"effective_coordination_number": 3.19, "oxygen_bond_angstrom": 1.923, "share_of_its_oxygens_on_Si": 0.23, "share_of_its_oxygens_on_Hf": 0.51}}, "Si_O_Si_bridges": 44, "oxygens_on_one_Si": 8, "O_O_bonds": 0}, "structure_from_the_learned_potentials": {"cell_angstrom": [10.5, 10.5, 32.0], "elements": "O O Si O O O O O O Si Si O Si Si Si O O O Si O O O Si O O O Si Si O O Si O O O Si O Si O O Si O O O O O Si O Si O Si Si O O Si Si Si O O O O O Si O O O O Si Si O O O O Hf O O Hf Hf O O Hf O O O Hf O O O O O O O O O Hf O O O Hf Hf O O Hf O Hf O O Hf O Hf O Hf O O O Hf O Hf Hf O O O O O Hf Hf O Hf Hf Hf Hf O O O O O O Hf O O O O Hf O O O O O Te O O Te O Te O O O O O O Te O O O Te O Te O Te O O O Te O O Te Te Te O O Te", "tags": "011110111000001011111011111000010110111000100010011000110110111011010101211221211111222112112222112221111222212121111222221121121111112211222222111111111111111111111111111111111111", "positions_angstrom": [[4.499, 5.243, 8.168], [1.693, 2.207, 9.866], [6.572, 4.378, 11.536], [6.827, 8.61, 13.186], [3.604, 9.001, 12.216], [5.368, 9.921, 7.998], [9.6, 0.963, 15.708], [10.043, 1.204, 11.045], [10.159, 6.108, 10.625], [0.792, 3.009, 8.819], [7.914, 2.068, 6.544], [8.447, 5.785, 8.678], [2.76, 0.124, 5.804], [0.438, 2.083, 6.034], [9.178, 4.978, 9.94], [2.792, 8.955, 5.39], [1.605, 5.537, 12.649], [9.48, 0.003, 13.27], [9.729, 7.38, 11.536], [8.107, 7.366, 11.354], [1.644, 0.666, 20.683], [0.823, 3.657, 5.649], [4.145, 8.43, 10.78], [5.976, 0.969, 10.007], [7.969, 9.973, 11.178], [5.997, 0.49, 12.712], [1.093, 1.711, 11.288], [3.788, 9.513, 8.191], [1.086, 4.467, 8.1], [6.609, 2.054, 5.539], [2.963, 7.455, 6.221], [3.727, 6.958, 10.274], [4.731, 3.863, 5.914], [5.929, 3.698, 19.065], [4.233, 5.468, 9.821], [4.02, 1.155, 5.385], [2.514, 4.278, 12.161], [8.301, 2.361, 13.744], [3.697, 4.192, 13.337], [8.201, 5.135, 7.22], [9.337, 1.757, 5.791], [6.716, 5.608, 6.652], [10.148, 7.27, 13.124], [8.079, 3.522, 7.248], [2.84, 0.066, 7.423], [6.01, 0.874, 8.414], [8.044, 4.43, 10.935], [5.057, 2.26, 6.072], [9.622, 5.495, 6.45], [8.707, 0.935, 14.357], [5.486, 1.403, 11.478], [3.342, 8.028, 7.698], [1.396, 0.926, 5.344], [5.08, 5.308, 6.639], [3.084, 0.044, 12.483], [7.138, 8.626, 11.58], [7.493, 1.018, 7.735], [1.621, 0.298, 11.874], [5.949, 2.906, 11.618], [1.676, 6.366, 6.238], [3.163, 4.502, 10.651], [6.267, 9.951, 13.902], [9.964, 3.58, 9.611], [4.261, 6.503, 5.841], [3.511, 9.517, 9.771], [10.258, 8.89, 11.196], [0.707, 5.04, 6.588], [9.505, 10.288, 11.644], [0.707, 1.94, 7.616], [5.654, 5.286, 10.574], [5.08, 1.998, 7.684], [3.899, 1.197, 11.655], [9.043, 4.698, 25.117], [9.011, 7.536, 22.616], [2.194, 5.469, 18.925], [3.792, 2.112, 26.223], [7.292, 2.112, 26.225], [4.67, 9.224, 17.453], [5.541, 6.061, 26.598], [5.577, 9.01, 21.564], [7.145, 7.845, 20.96], [1.612, 3.004, 19.043], [5.356, 2.149, 22.583], [2.223, 9.082, 21.253], [0.288, 8.835, 24.841], [9.044, 3.256, 26.647], [3.791, 8.834, 24.838], [3.887, 7.969, 20.999], [1.791, 9.1, 19.08], [3.795, 6.112, 24.639], [5.069, 9.414, 14.836], [9.469, 4.561, 13.4], [7.286, 8.833, 24.84], [9.036, 9.947, 25.124], [7.289, 6.114, 24.639], [9.037, 0.812, 26.597], [2.105, 4.98, 22.841], [0.277, 6.542, 22.54], [5.539, 9.951, 25.128], [7.296, 3.584, 24.831], [2.041, 3.254, 26.641], [0.136, 1.035, 22.374], [7.401, 8.542, 16.847], [5.535, 3.781, 21.195], [8.999, 5.029, 22.963], [0.292, 6.115, 24.638], [5.544, 4.7, 25.116], [5.54, 0.816, 26.604], [0.288, 7.358, 26.228], [8.956, 10.165, 23.019], [3.79, 7.358, 26.227], [4.002, 10.477, 21.265], [9.036, 8.502, 26.652], [3.92, 5.199, 20.949], [9.182, 3.7, 21.456], [5.556, 7.467, 22.901], [7.291, 6.401, 22.478], [0.29, 2.111, 26.221], [2.039, 6.059, 26.594], [3.794, 3.583, 24.829], [2.04, 0.812, 26.594], [0.288, 0.864, 24.638], [0.718, 0.84, 17.763], [7.323, 1.121, 22.538], [7.286, 7.358, 26.228], [2.071, 7.537, 22.68], [5.531, 2.624, 16.964], [2.039, 9.946, 25.122], [8.82, 9.122, 21.164], [3.804, 6.413, 22.529], [9.162, 8.792, 19.107], [5.56, 5.017, 15.642], [5.614, 4.92, 22.916], [7.277, 5.153, 20.817], [3.797, 0.864, 24.64], [2.039, 8.501, 26.65], [2.013, 4.299, 20.779], [1.769, 10.193, 22.931], [7.287, 0.864, 24.641], [0.292, 3.584, 24.827], [5.537, 8.505, 26.656], [2.043, 4.698, 25.116], [9.04, 6.061, 26.596], [5.542, 3.258, 26.642], [7.468, 3.463, 17.107], [6.08, 2.634, 15.054], [10.354, 3.42, 16.648], [7.458, 3.938, 14.637], [6.506, 0.895, 17.65], [5.775, 10.164, 23.121], [9.02, 8.346, 15.732], [0.333, 8.169, 20.989], [3.571, 1.486, 22.404], [9.653, 0.431, 20.798], [0.064, 8.519, 16.85], [2.862, 5.713, 15.755], [3.621, 2.737, 20.845], [7.311, 2.723, 21.272], [3.817, 3.583, 17.49], [0.212, 5.684, 14.081], [0.209, 5.346, 20.944], [6.58, 4.849, 13.102], [4.046, 1.229, 16.395], [2.172, 1.154, 18.947], [8.991, 6.507, 15.666], [9.575, 1.963, 17.403], [3.006, 0.327, 14.062], [7.522, 4.704, 18.682], [7.068, 10.347, 20.946], [1.548, 2.953, 12.252], [0.624, 2.901, 21.598], [3.547, 10.056, 15.803], [7.396, 0.088, 14.844], [8.992, 3.71, 19.329], [0.306, 7.927, 18.8], [6.374, 9.591, 18.13], [4.276, 5.698, 14.49], [9.065, 2.243, 22.905], [5.765, 8.499, 10.765], [2.147, 4.416, 17.374]]}, "structure_after_r2SCAN": {"cell_angstrom": [10.5, 10.5, 32.0], "elements": "O O Si O O O O O O Si Si O Si Si Si O O O Si O O O Si O O O Si Si O O Si O O O Si O Si O O Si O O O O O Si O Si O Si Si O O Si Si Si O O O O O Si O O O O Si Si O O O O Hf O O Hf Hf O O Hf O O O Hf O O O O O O O O O Hf O O O Hf Hf O O Hf O Hf O O Hf O Hf O Hf O O O Hf O Hf Hf O O O O O Hf Hf O Hf Hf Hf Hf O O O O O O Hf O O O O Hf O O O O O Te O O Te O Te O O O O O O Te O O O Te O Te O Te O O O Te O O Te Te Te O O Te", "tags": "011110111000001011111011111000010110111000100010011000110110111011010101211221211111222112112222112221111222212121111222221121121111112211222222111111111111111111111111111111111111", "positions_angstrom": [[4.499, 5.243, 8.168], [1.782, 2.263, 9.834], [6.67, 4.398, 11.516], [7.046, 8.635, 13.102], [3.732, 9.003, 12.224], [5.368, 9.921, 7.998], [9.827, 1.006, 15.587], [10.21, 1.208, 10.963], [10.28, 6.112, 10.526], [0.792, 3.009, 8.819], [7.914, 2.068, 6.544], [8.447, 5.785, 8.678], [2.76, 0.124, 5.804], [0.438, 2.083, 6.034], [9.238, 4.996, 9.915], [2.792, 8.955, 5.39], [1.756, 5.554, 12.561], [9.615, 0.029, 13.16], [9.873, 7.396, 11.435], [8.25, 7.39, 11.243], [1.854, 0.682, 20.57], [0.823, 3.657, 5.649], [4.251, 8.451, 10.778], [6.002, 0.964, 10.001], [8.114, 9.991, 11.049], [6.204, 0.511, 12.677], [1.248, 1.719, 11.27], [3.788, 9.513, 8.191], [1.086, 4.467, 8.1], [6.609, 2.054, 5.539], [2.963, 7.455, 6.221], [3.838, 6.97, 10.29], [4.731, 3.863, 5.914], [6.165, 3.692, 18.981], [4.326, 5.48, 9.822], [4.02, 1.155, 5.385], [2.668, 4.28, 12.155], [8.44, 2.393, 13.668], [3.835, 4.219, 13.341], [8.201, 5.135, 7.22], [9.337, 1.757, 5.791], [6.716, 5.608, 6.652], [10.316, 7.274, 13.01], [8.079, 3.522, 7.248], [2.84, 0.066, 7.423], [6.01, 0.874, 8.414], [8.15, 4.47, 10.961], [5.057, 2.26, 6.072], [9.622, 5.495, 6.45], [8.882, 0.973, 14.267], [5.597, 1.417, 11.492], [3.342, 8.028, 7.698], [1.396, 0.926, 5.344], [5.08, 5.308, 6.639], [3.201, 0.032, 12.549], [7.285, 8.652, 11.486], [7.493, 1.018, 7.735], [1.757, 0.314, 11.898], [6.053, 2.926, 11.574], [1.676, 6.366, 6.238], [3.304, 4.484, 10.644], [6.481, 9.954, 13.85], [9.961, 3.564, 9.585], [4.261, 6.503, 5.841], [3.554, 9.515, 9.778], [10.404, 8.906, 11.085], [0.707, 5.04, 6.588], [9.646, 10.298, 11.541], [0.707, 1.94, 7.616], [5.767, 5.306, 10.539], [5.08, 1.998, 7.684], [4.027, 1.2, 11.755], [9.269, 4.732, 25.033], [9.237, 7.572, 22.533], [2.449, 5.456, 18.832], [4.018, 2.145, 26.138], [7.518, 2.146, 26.14], [5.049, 9.168, 17.401], [5.767, 6.094, 26.513], [5.792, 9.036, 21.499], [7.36, 7.864, 20.88], [1.845, 3.003, 18.94], [5.573, 2.192, 22.518], [2.438, 9.108, 21.18], [0.514, 8.868, 24.757], [9.27, 3.29, 26.562], [4.017, 8.868, 24.754], [4.105, 8.005, 20.926], [2.013, 9.104, 18.998], [4.021, 6.146, 24.555], [5.285, 9.388, 14.764], [9.659, 4.591, 13.309], [7.512, 8.866, 24.755], [9.262, 9.98, 25.04], [7.515, 6.148, 24.555], [9.263, 0.846, 26.513], [2.322, 5.016, 22.746], [0.497, 6.563, 22.461], [5.765, 9.984, 25.043], [7.522, 3.618, 24.747], [2.266, 3.287, 26.556], [0.352, 1.065, 22.294], [7.734, 8.545, 16.682], [5.762, 3.804, 21.121], [9.228, 5.063, 22.867], [0.518, 6.148, 24.553], [5.77, 4.734, 25.032], [5.766, 0.849, 26.519], [0.514, 7.391, 26.143], [9.182, 10.2, 22.928], [4.016, 7.392, 26.143], [4.208, 10.52, 21.236], [9.262, 8.536, 26.567], [4.144, 5.215, 20.88], [9.407, 3.721, 21.371], [5.777, 7.497, 22.828], [7.518, 6.431, 22.398], [0.516, 2.144, 26.137], [2.265, 6.092, 26.509], [4.02, 3.616, 24.745], [2.266, 0.845, 26.51], [0.514, 0.897, 24.554], [1.039, 0.892, 17.592], [7.549, 1.147, 22.455], [7.512, 7.392, 26.144], [2.287, 7.572, 22.604], [5.782, 2.571, 16.944], [2.265, 9.979, 25.038], [9.038, 9.147, 21.084], [4.023, 6.446, 22.448], [9.4, 8.814, 19.025], [5.786, 5.066, 15.583], [5.855, 4.954, 22.824], [7.499, 5.171, 20.716], [4.023, 0.897, 24.556], [2.265, 8.535, 26.566], [2.231, 4.32, 20.696], [1.986, 10.227, 22.844], [7.513, 0.898, 24.556], [0.518, 3.617, 24.743], [5.763, 8.539, 26.572], [2.269, 4.731, 25.032], [9.266, 6.094, 26.511], [5.768, 3.292, 26.558], [7.701, 3.464, 17.037], [6.256, 2.658, 15.013], [10.568, 3.439, 16.545], [7.614, 3.955, 14.598], [6.833, 0.864, 17.566], [6.007, 10.203, 23.035], [9.351, 8.399, 15.609], [0.556, 8.18, 20.89], [3.795, 1.531, 22.344], [9.868, 0.462, 20.718], [0.323, 8.555, 16.798], [3.14, 5.797, 15.746], [3.849, 2.742, 20.763], [7.537, 2.745, 21.196], [4.053, 3.522, 17.418], [0.378, 5.709, 14.0], [0.444, 5.376, 20.849], [6.693, 4.854, 13.082], [4.323, 1.144, 16.38], [2.426, 1.171, 18.866], [9.305, 6.564, 15.531], [9.868, 1.957, 17.296], [3.12, 0.236, 14.137], [7.757, 4.702, 18.604], [7.287, 10.366, 20.862], [1.708, 2.949, 12.244], [0.849, 2.922, 21.494], [3.818, 9.969, 15.826], [7.599, 0.105, 14.795], [9.221, 3.725, 19.248], [0.535, 7.932, 18.732], [6.759, 9.556, 18.029], [4.491, 5.735, 14.448], [9.294, 2.277, 22.82], [5.873, 8.536, 10.73], [2.412, 4.397, 17.303]]}, "run_times": ["melt and quench of 2 cells with the learned potential PET-MAD, 64 runs (180 atoms): 2,871 to 10,060 s each on 4 vCPUs (AMD EPYC, Intel Xeon).", "r²SCAN relaxation, 128 runs (180 atoms): 181 to 1,734 s each on 16 vCPUs (AMD EPYC, Intel Xeon).", "HSE06 single point, 4 runs (180 atoms): 1,315 to 2,470 s each on 16 vCPUs (Intel Xeon)."]}